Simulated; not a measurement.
{"formula": "VWSe2S2", "space_group": "P-6m2", "property": "lattice thermal conductivity", "of": {"temperature_K": 300}, "method": {"name": "the phonons' Boltzmann equation with three-phonon, four-phonon and isotope scattering but none by electrons or spins, and wave-like tunnelling between branches, on forces from r²SCAN+rVV10", "program": "The DFT code, phono3py 4.13 and FourPhonon 1.3, with our own scripts for the force constants", "known_error": "In our test of r²SCAN+rVV10 near 300 K on 14 crystals of layers or chains, and none of molecules, it was typically a factor of 1.4 from the measured value, and mostly too high. None of those was a metal or a magnet, or held hydrogen."}, "notes": ["The conductivity is a mean over directions, for the perfect lattice as it is at 0 K, whether or not that survives to this temperature.", "The force constants were fitted to the forces in 124 randomly displaced supercells, without the long-range forces of Born charges, which need a gap.", "Across weak bonds the value is the least sure: in three layered crystals, other random supercells moved it by 11 to 24%, and the ratio of the best direction to the worst by up to 37%.", "The forces are those of the ferromagnetic state that was calculated, at 0 K. Heat that the spins carry is left out, and so is their scattering of phonons. That scattering would lower the lattice's part, above all where the spins are disordered.", "The strongest bonds set the cubic forces' share, which says little of a loosely held atom.", "The carriers' medians are weighted by the heat that each mode carries, and that of the free path needn't be the product of the other two. These medians follow whichever modes still carry the heat, so more scattering can raise them.", "The carriers' speed along a direction is only its part that way, and the figures that name no direction are of the mean.", "Branches are counted from the lowest at each wavevector.", "The phonons' mesh has 2,205 wavevectors, and a listed mode's share of the heat is that of all its equivalent wavevectors together. The modes nearest Γ also stand for the longer waves that the mesh misses, so their shares, and those of the lowest frequencies, depend on the mesh.", "The grains' walls are taken to scatter every phonon. The values by axis within one grain include tunnelling.", "The crystal is taken as perfectly ordered, and any mixing of its elements on one kind of site, as in a solid solution, would usually lower the conductivity, and greatly if their masses differ widely.", "The heat capacity and the diffusivity too are the vibrations' alone.", "The supercells' electrons are smeared by 0.2 eV, which weakens any anomaly that comes from the Fermi surface.", "Wavevectors q are in the reciprocal axes of the conventional cell.", "The values leave out spin–orbit coupling.", "The remaining notes are on the crystal's structure and ground state.", "r²SCAN+rVV10 can choose the wrong magnetic order, or give one to a crystal that really has none."], "caution": "The crystal's structure or ground state is in some doubt; see the notes after the results.", "structure": {"cell": {"a": 3.238, "c": 12.707}, "sites": [["V", "1a", 0, 0, 0], ["W", "1d", "1/3", "2/3", 0.5], ["Se", "2h", "1/3", "2/3", 0.1265], ["S", "2g", 0, 0, 0.3788]], "relaxed_in": "r²SCAN+rVV10", "starting_structure": "a calculated one, made by putting other elements into a structure from the Materials Project or the Crystallography Open Database and relaxing it with the learned potential PET-OMat"}, "values": {"conductivity_W_per_m_K": 56, "conductivity_by_axis_W_per_m_K": {"a": 83, "b": 83, "c": 1.8}, "isotopically_pure_conductivity_W_per_m_K": 65, "conductivity_in_100_nm_grains_W_per_m_K": 20, "conductivity_by_axis_within_one_100_nm_grain_W_per_m_K": {"a": 30, "b": 30, "c": 0.67}, "frequency_below_which_heat_is_carried_in_100_nm_grains_cm-1": {"50%": 100, "90%": 146}, "percent_of_heat_by_the_lowest_three_branches_in_100_nm_grains": 44, "lattice_thermal_diffusivity_mm2_per_s": 29, "isochoric_heat_capacity_MJ_per_m3_K": 1.9, "heat_carriers": {"median_free_path_nm": 220, "median_speed_km_per_s": 2.7, "median_lifetime_ps": 47, "percent_of_heat_capacity_that_carries_half_the_heat": 4.6}, "heat_carriers_along_the_best_direction": {"median_speed_km_per_s": 2.4, "median_lifetime_ps": 47, "percent_of_heat_capacity_that_carries_half_the_heat": 2.9}, "heat_carriers_along_the_worst_direction": {"median_speed_km_per_s": 1.4, "median_lifetime_ps": 63, "percent_of_heat_capacity_that_carries_half_the_heat": 0.13}, "frequency_below_which_heat_is_carried_cm-1": {"50%": 89, "90%": 135}, "percent_of_heat_by_frequency_cm-1": {"0 to 40": 14, "40 to 60": 12, "60 to 80": 15, "80 to 100": 17, "100 to 120": 18, "120 to 140": 16, "140 to 160": 5, "over 160": 3}, "percent_of_heat_by_branch": {"1": 10, "2": 16, "3": 11, "4": 26, "5": 26, "6": 9, "7 to 18": 3}, "modes_that_carry_the_most_heat": [{"branch": 4, "at": "q = (1/21, 0, 1/5)", "equivalent_wavevectors": 12, "frequency_cm-1": 32, "speed_km_per_s": 5.2, "lifetime_ps": 140, "percent_of_heat": 2.2}, {"branch": 4, "at": "q = (1/21, 0, 0)", "equivalent_wavevectors": 6, "frequency_cm-1": 31, "speed_km_per_s": 5.4, "lifetime_ps": 170, "percent_of_heat": 1.6}, {"branch": 5, "at": "q = (2/21, 1/21, 2/5)", "equivalent_wavevectors": 24, "frequency_cm-1": 79, "speed_km_per_s": 4.6, "lifetime_ps": 51, "percent_of_heat": 1.3}, {"branch": 5, "at": "q = (2/21, 1/21, 1/5)", "equivalent_wavevectors": 24, "frequency_cm-1": 79, "speed_km_per_s": 4.7, "lifetime_ps": 47, "percent_of_heat": 1.2}, {"branch": 5, "at": "q = (1/7, 1/21, 2/5)", "equivalent_wavevectors": 24, "frequency_cm-1": 103, "speed_km_per_s": 4.0, "lifetime_ps": 61, "percent_of_heat": 1.1}, {"branch": 5, "at": "q = (1/21, 1/21, 1/5)", "equivalent_wavevectors": 12, "frequency_cm-1": 53, "speed_km_per_s": 5.1, "lifetime_ps": 71, "percent_of_heat": 1.0}, {"branch": 5, "at": "q = (1/7, 1/21, 1/5)", "equivalent_wavevectors": 24, "frequency_cm-1": 102, "speed_km_per_s": 4.0, "lifetime_ps": 54, "percent_of_heat": 1.0}, {"branch": 5, "at": "q = (2/21, 0, 1/5)", "equivalent_wavevectors": 12, "frequency_cm-1": 61, "speed_km_per_s": 5.0, "lifetime_ps": 62, "percent_of_heat": 0.9}], "heat_capacity_weighted_anharmonic_linewidth_percent_of_frequency": 0.46, "cubic_forces_at_classical_thermal_displacements_percent_of_harmonic": 13, "four_phonon_percent_of_heat_carrying_phonons_scattering": 4, "tunnelling_percent_of_conductivity": 0}, "ground_state": {"method": "r²SCAN+rVV10", "program": "dft", "energy_above_hull_meV_per_atom": 21, "magnetic_order": "ferromagnetic", "kind_of_order_is_decided_in_this_method": false}, "notes_on_the_results": {"notes": ["In r²SCAN+rVV10 the crystal has no gap, or one of under 0.1 eV. Heat that electrons carry, which is most of a good metal's, is left out, and so is their scattering of phonons. In our test, InAs, InSb and black phosphorus, whose calculated gaps are under 0.1 eV, came within 13% of their measured conductivities. Cu, TiC and θ-TaN came within 15% of the lattice's part in published calculations that have that scattering, but W was 4 times as high. Al was about 2 to 3.5 times as high as published even without it. TiN, HfN, TaC and NbC, which were checked for their high values, were 4 to 9 times as high as published lattice parts.", "The conductivity would be 6% higher without four-phonon scattering, and 30% lower in the relaxation-time approximation.", "Our own correction for the longest sound waves, which phono3py's mesh samples poorly, gives 3% of the conductivity.", "By the fitted force constants, the lowest optical mode at Γ is 24 cm⁻¹, moving the atoms mostly perpendicular to c, with 41% of its kinetic energy on Se, 34% on W, 13% on V and 12% on S; and the lowest mode of the waves that double the cell, at A, is 16 cm⁻¹, moving the atoms mostly perpendicular to c, with 74% of its kinetic energy on W and 26% on S. Under 40 cm⁻¹ the fit can be off by tens of cm⁻¹, and can hide a weak instability. A mode can be low because its atoms are heavy, so these shares needn't show which atom is held most loosely.", "A separate calculation of its harmonic spectrum, by frozen waves, found no imaginary mode at its own wavevectors.", "The remaining notes are on the crystal's structure and ground state.", "The magnetic order is undecided, since the lowest states are too close to rank with confidence.", "The V ions lie on a symmetry axis and, by a rough count from the net moment, may have their d level partly filled, and no run started from a Jahn–Teller distortion that alternates from ion to ion. So r²SCAN+rVV10 could have missed a gap that needs such a distortion, or an order of the orbitals or charges.", "Calculated moments can open a gap as narrow as this crystal's in one that is really a metal, as r²SCAN's do in TaSe₂, though a real gap may also be wider."]}, "run_times": {"this_property": ["Drawing of randomly displaced supercells: 1 s on 4 vCPUs (AMD EPYC).", "r²SCAN+rVV10 single point, 128 runs (spin-polarised): from 11 s (18 atoms, 48 k-points) to 78 s (30 atoms, 72 k-points) on 16 vCPUs (AMD EPYC), summing to 65 min.", "phono3py and FourPhonon, phonon Boltzmann transport with three-phonon scattering and randomly sampled four-phonon processes, after a fit of force constants to given forces (6 atoms, 2,205 three-phonon q-points): 3.9 min on 16 vCPUs (AMD EPYC).", "Together these used 18 vCPU-hours."]}}